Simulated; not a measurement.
{"formula": "Hf3Zn3N", "space_group": "Fd-3m", "property": "optical response and colour of a metal", "method": {"name": "r²SCAN", "program": "dft", "known_error": "In our tests on 21 metals, its reflectance near 633 nm missed the measured one by 4 percentage points in the median, but by 19 to 28 in copper, TiN and AuAl₂, and in an earlier test by 38 in VN."}, "notes": ["The spectrum is that of independent particles, without local fields or spin–orbit coupling. The free electrons' damping isn't calculated, but taken as 0.1 eV. The transitions between bands are smeared by 0.1 eV, and their lifetimes, which would smooth peaks and dips, are left out.", "A reflectance is a flat surface's at normal incidence, and the colour is that of its mirror reflection in daylight. They and ε are means over polarisations. The film is free-standing and has that mean ε, and the sunlight is AM1.5G. The sphere is far smaller than the wavelength, and a value for a range is a mean over photon energy.", "The lowest plasmon is taken as the first energy at which ε₁ rises through zero with an ε₂ under 2, or under 5 if that zero is sharp. The strongest peak of energy loss can lie far higher. Over 8 eV ε₁ often grazes zero, so the plasmon can be many eV wide, and another zero could have counted. Its energy hasn't been tested against measurement."], "structure": {"origin_choice": 2, "cell": {"a": 11.942}, "sites": [["Hf", "48f", 0.4385, 0.125, 0.125], ["Zn", "16c", 0, 0, 0], ["Zn", "32e", 0.2066, 0.2066, 0.2066], ["N", "16d", 0.5, 0.5, 0.5]], "relaxed_in": "r²SCAN", "starting_structure": "a calculated one from the Materials Project"}, "values": {"unscreened_plasma_energy_of_free_electrons_eV": 2.02, "lowest_plasmon_eV": 16.26, "interband_onset_eV": null, "reflectance_percent": {"450 nm": 44, "550 nm": 49, "633 nm": 53, "650 nm": 53}, "permittivity_at_633_nm": {"ε1": 0.38, "ε2": 20}, "interband_ε2": {"0.5 eV": 46, "0.75 eV": 53, "1 eV": 38, "1.25 eV": 29, "1.5 eV": 20, "2 eV": 19, "3 eV": 8.5, "5 eV": 9.8}, "colour_CIELAB": {"L*": 76, "a*": 0, "b*": 6, "C*": 6}, "sunlight_absorbed_by_an_opaque_piece_percent": 47, "daylight_through_a_10_nm_film_percent": 27, "absorption_of_a_small_sphere_in_water_um2_per_um3": {"400 to 700 nm": 18, "700 to 1350 nm": 5.7}, "mean_interband_ε2_from_800_to_2500_nm": 37}, "ground_state": {"method": "r²SCAN", "program": "dft", "energy_above_hull_meV_per_atom": 0, "magnetic_order": "none"}, "notes_on_the_results": {"notes": ["The mean ε₁ first rises through zero at 0.50 eV, but with an ε₂ of 49 that is too damped to count as a plasmon. The lowest zero that is sharp, or has little loss, is the plasmon at 16.26 eV.", "Up to 8 eV, the mean ε₂ of the transitions between bands has a local peak of 14 at 3.8 eV. It is already over 1 at 0.3 eV, the lowest energy that is looked at, so no onset is given. A clear window, in which it stays under 1 just above the plasmon, is looked for only where the plasmon lies under 5 eV.", "Between 0.5 and 5 eV, a small sphere of it in water absorbs with its most prominent peak at 3.00 eV, where its cross-section for each volume is 29 μm² per μm³ and ε is 1.2 + 8.5i. By 5 eV that cross-section has risen further, to 49. The sphere's plasmon needs ε₁ near −3.5 and a small ε₂."]}, "run_times": {"this_property": ["r²SCAN single point with independent-particle optics (28 atoms, 5×5×5 k-mesh, 189 empty bands): 20 min on 16 vCPUs (AMD EPYC)."]}}